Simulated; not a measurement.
{"formula": "Sr6Bi2O11", "space_group": "P1", "property": "Seebeck coefficient against doping and temperature", "of": {"carriers": "electrons"}, "method": {"name": "Boltzmann equation at a constant relaxation time, on r²SCAN's bands with spin–orbit coupling", "program": "The DFT code and BoltzTraP2 26.3.1", "known_error": "In our only tests with gaps over 1 eV in r²SCAN, on three oxides and TiCoSb, whose gaps reach 2.2 eV, it fell short of all 14 measured coefficients, typically by a third. Our checks add no k-points between the lines that a note describes, so a value can occasionally be off by several times what they show, above all where many bands cross near an edge, as in a supercell."}, "notes": ["Each mass is that of one parabolic band with as many electrons and the same conductivity or Seebeck coefficient.", "The values without an axis are for grains of all orientations side by side. In so low a symmetry the axes are the conductivity's principal ones, which are found anew at each doping and temperature.", "While one sign of carrier conducts, the coefficient depends on how the relaxation time changes with energy, and not on its length. The second set of values has scattering in proportion to the density of states, which in doped crystals missed measurements by more, nearly always falling short, and sometimes had the wrong sign.", "The highest power factor is sought among the dopings of 10¹⁷ to 10²¹ per cm³ that give the coefficient the carriers' own sign, and leave the Fermi level within 0.5 eV of the gap.", "Doping only moves the Fermi level in the static crystal's bands, which is crude at 10²¹ per cm³. Phonon drag and polarons are left out, and whether the crystal can be so doped or so heated isn't calculated.", "The remaining notes are on the crystal's structure and ground state.", "The gap in r²SCAN is typically 20 to 30% too narrow, by our tests."], "structure": {"cell": {"a": 6.062, "b": 6.078, "c": 19.614, "alpha": 81.72, "beta": 82.38, "gamma": 60.26}, "sites": [["Sr", "1a", 0, 0, 0], ["Sr", "1a", 0.0226, 0.0851, 0.8166], ["Sr", "1a", 0.1755, 0.2592, 0.4023], ["Sr", "1a", 0.2254, 0.3612, 0.2188], ["Sr", "1a", 0.3082, 0.315, 0.0292], ["Sr", "1a", 0.3824, 0.4451, 0.6904], ["Sr", "1a", 0.4676, 0.5898, 0.5008], ["Sr", "1a", 0.5226, 0.6326, 0.3185], ["Sr", "1a", 0.6603, 0.7204, 0.9012], ["Sr", "1a", 0.6848, 0.801, 0.7186], ["Sr", "1a", 0.8238, 0.8909, 0.5278], ["Sr", "1a", 0.8713, 0.0465, 0.1902], ["Bi", "1a", 0.0212, 0.2485, 0.6094], ["Bi", "1a", 0.3383, 0.4038, 0.8598], ["Bi", "1a", 0.675, 0.6806, 0.1094], ["Bi", "1a", 0.8461, 0.9556, 0.3592], ["O", "1a", 0.0214, 0.6814, 0.1095], ["O", "1a", 0.0381, 0.526, 0.7933], ["O", "1a", 0.0817, 0.678, 0.9272], ["O", "1a", 0.0919, 0.0686, 0.295], ["O", "1a", 0.1524, 0.6894, 0.4186], ["O", "1a", 0.1639, 0.053, 0.5247], ["O", "1a", 0.1839, 0.4853, 0.5822], ["O", "1a", 0.2193, 0.1048, 0.6949], ["O", "1a", 0.231, 0.1444, 0.9131], ["O", "1a", 0.44, 0.6613, 0.8019], ["O", "1a", 0.4773, 0.8223, 0.0237], ["O", "1a", 0.5106, 0.0535, 0.1376], ["O", "1a", 0.5295, 0.212, 0.3041], ["O", "1a", 0.546, 0.5383, 0.1953], ["O", "1a", 0.5988, 0.1208, 0.7951], ["O", "1a", 0.6114, 0.8392, 0.4236], ["O", "1a", 0.6348, 0.2925, 0.9268], ["O", "1a", 0.6765, 0.5943, 0.6102], ["O", "1a", 0.7474, 0.2476, 0.4244], ["O", "1a", 0.7833, 0.0866, 0.635], ["O", "1a", 0.9076, 0.3078, 0.0813], ["O", "1a", 0.9231, 0.6827, 0.291]], "relaxed_in": "r²SCAN", "starting_structure": "a guess, made by putting other elements into another crystal's structure, and relaxing or resizing it with learned potentials"}, "values": {"net_doping_per_cm3": [1e+18, 1e+19, 1e+20, 1e+21], "seebeck_coefficient_microvolt_per_K": {"300 K": [-426, -234, -77, -14], "600 K": [-518, -321, -143, -28], "900 K": [-575, -378, -191, -43]}, "seebeck_coefficient_with_scattering_by_density_of_states_microvolt_per_K": {"300 K": [-375, -184, -36, 14], "600 K": [-458, -262, -82, 29], "900 K": [-510, -313, -124, 26]}, "seebeck_coefficient_by_axis_microvolt_per_K": {"best conducting": {"300 K": [-431, -239, -87, -20], "600 K": [-528, -332, -154, -37], "900 K": [-587, -390, -202, -52]}, "second": {"300 K": [-429, -237, -85, -20], "600 K": [-527, -331, -153, -36], "900 K": [-586, -389, -202, -49]}, "third": {"300 K": [-418, -223, -47, 77], "600 K": [-488, -291, -105, 75], "900 K": [-533, -335, -143, 52]}}, "conductivity_over_relaxation_time_1e18_per_ohm_m_s": {"300 K": [0.042, 0.41, 3.3, 13], "600 K": [0.034, 0.33, 2.8, 12], "900 K": [0.026, 0.26, 2.3, 11]}, "conductivity_over_relaxation_time_by_axis_1e18_per_ohm_m_s": {"best conducting": {"300 K": [0.046, 0.45, 4.0, 20], "600 K": [0.039, 0.39, 3.5, 18], "900 K": [0.032, 0.32, 2.9, 16]}, "second": {"300 K": [0.042, 0.42, 3.6, 18], "600 K": [0.036, 0.35, 3.2, 16], "900 K": [0.029, 0.29, 2.6, 14]}, "third": {"300 K": [0.037, 0.36, 2.4, 2.4], "600 K": [0.026, 0.25, 1.8, 2.7], "900 K": [0.017, 0.16, 1.3, 2.6]}}, "fermi_level_above_the_conduction_band_bottom_eV": {"300 K": [-0.06, 0.0, 0.11, 0.37], "600 K": [-0.19, -0.07, 0.08, 0.35], "900 K": [-0.34, -0.17, 0.03, 0.32]}, "conductivity_mass_in_electron_masses": {"300 K": [0.68, 0.69, 0.85, 2.1], "600 K": [0.84, 0.85, 1.0, 2.3], "900 K": [1.1, 1.1, 1.2, 2.6]}, "seebeck_mass_in_electron_masses": {"300 K": [0.59, 0.59, 0.57, 0.47], "600 K": [0.6, 0.6, 0.62, 0.47], "900 K": [0.63, 0.63, 0.64, 0.48]}, "highest_power_factor_over_relaxation_time_1e10_W_per_m_K2_s": {"300 K": 2.6, "600 K": 5.8, "900 K": 8.4}, "doping_at_that_power_factor_per_cm3": {"300 K": 3e+19, "600 K": 8e+19, "900 K": 1e+20}, "seebeck_coefficient_at_that_power_factor_microvolt_per_K": {"300 K": -152, "600 K": -159, "900 K": -171}, "gap_of_these_bands_eV": 2.08}, "ground_state": {"method": "r²SCAN", "program": "dft", "energy_above_hull_meV_per_atom": 0, "magnetic_order": "none"}, "notes_on_the_results": {"notes": ["The bands have a gap of 2.08 eV, against a gap of 2.06 eV without spin–orbit coupling.", "The sums count the calculated bands' states within 1.2 eV of the band edges, with BoltzTraP2's limit on the Fermi function's argument (fd._FD_XMAX) set to 60. For the second set, our script finds the mean squared velocity at each energy in bins of 0.005 meV, on up to eight randomly shifted k-meshes.", "BoltzTraP2 interpolated the bands from 964 k-points that symmetry leaves distinct, and misses further points near the edges by about 1 meV. The crystal's lattice planes lie up to 19.4 Å apart, so each k-point near a band edge was put on a line of 16 across the zone, at right angles to those planes. As a check, the sums were repeated with lines of half as many, and with a Fourier series that is smoother from one line to the next, each time with other random shifts. That changes the given tables of Seebeck coefficients and conductivities by 4% or less, with a coefficient's size taken as at least 86 μV/K and at most 500."]}, "run_times": {"this_property": ["r²SCAN+SOC single point with band energies, 3 runs (38 atoms, 16 k-points): from 55 s (bands at 14 k-points) to 5.6 min (bands at 92 k-points) on 16 vCPUs, summing to 10 min.", "r²SCAN+SOC single point with band energies, 7 runs (38 atoms, 16 k-points): from 6.0 min to 17 min (both of those: bands at 125 k-points) on 16 vCPUs (Intel Xeon), summing to 61 min.", "BoltzTraP2, band interpolation and Boltzmann transport, 3 runs (38 atoms, 68 bands): from 33 s (484 irreducible k-points) to 2.4 min (964 irreducible k-points) on 4 vCPUs (AMD EPYC), summing to 5.2 min.", "Together these used 19 vCPU-hours."]}}